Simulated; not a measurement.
{"formula": "NbPd2Pt9", "space_group": "P4/mmm", "property": "orbital make-up of the electronic states", "method": {"name": "r²SCAN, with Löwdin's projections of the states", "program": "our DFT code", "known_error": "In our tests on 61 crystals, our DFT code and VASP agreed within 0.05 eV on a centre and 1 point on a share nine times in ten, but another choice of orbitals often changes a share by 10 to 60% of itself, and typically moves a centre by 0.1 eV, or by 0.3 for an early metal's d and 0.7 for a metal's p."}, "notes": ["Our DFT code projects the states on free atoms' orbitals, made orthogonal by Löwdin's method, and our own script averages over energy, so counts and shares are approximate.", "A shell's centre is the mean energy of the middle 80% of its filled states, over all its element's atoms, and its marks are the means around their 10% and 90% points. Its count includes its share of the bonds, so a formally empty shell has one too.", "Energies are from the Fermi level, and states are counted down to −12 eV, or −17 for Nb 4d. A shell may have gaps between its marks, so its centre is a mean and needn't be a level. Weight in a distant band can pull a mark far out, and the centre too.", "Densities of states are of both spins, and are converged to about 5%, except beside narrow peaks and in dips. Those at the Fermi level are averaged over about 0.1 eV, so beside a steep edge they take in its tail.", "The rest of the states lies in shells that aren't named, such as most elements' outer s, or in no orbital, as between the atoms. Most metals' empty p shells aren't projected on, so their neighbours' counts and shares take in part of that weight.", "These states are calculated without spin–orbit coupling, which would split Pt 5d."], "values": {"filled_shells": {"Nb 4d": {"electrons_per_atom": 4.0, "centre_eV": -4.04, "lower_mark_eV": -6.8, "upper_mark_eV": -1.1}, "Pd 4d": {"electrons_per_atom": 9.3, "centre_eV": -2.7, "lower_mark_eV": -5.4, "upper_mark_eV": -0.5}, "Pt 5d": {"electrons_per_atom": 8.9, "centre_eV": -3.52, "lower_mark_eV": -6.1, "upper_mark_eV": -0.8}}, "states_at_the_fermi_level_per_eV_per_atom": 1.12, "mean_states_per_eV_per_atom_in_ranges_from_the_fermi_level": {"−1.5 to 0 eV": 1.17, "−0.3 to 0 eV": 1.41, "0 to 0.3 eV": 0.93, "0 to 1.5 eV": 0.59}, "shares_at_the_fermi_level_percent": {"Pt 5d": 74, "Pd 4d": 17, "Nb 4d": 4, "the rest": 6}, "states_at_the_fermi_level_per_eV_per_atom_of_its_element": {"Nb 4d": 0.47, "Pd 4d": 1.15, "Pt 5d": 1.1}}, "structure": {"cell": {"a": 3.948, "c": 11.805}, "sites": [["Nb", "1a", 0, 0, 0], ["Pd", "2g", 0, 0, 0.3353], ["Pt", "1c", 0.5, 0.5, 0], ["Pt", "2e", 0, 0.5, 0.5], ["Pt", "2h", 0.5, 0.5, 0.3317], ["Pt", "4i", 0, 0.5, 0.1629]], "relaxed_in": "r²SCAN", "starting_structure": "a calculated one from the Alexandria database"}, "ground_state": {"method": "r²SCAN", "program": "our DFT code", "energy_above_hull_meV_per_atom": 32, "magnetic_order": "none"}, "notes_on_the_results": {"notes": ["Within 1.5 eV of the Fermi level the density of states, per eV and atom and averaged over about 0.1 eV, is highest (1.45) at −0.20 eV. Within 1.5 eV of the Fermi level it is lowest (0.33) at +0.75 eV."]}, "run_times": {"this_property": ["Our DFT code, r²SCAN single point with density of states (12 atoms, 243 k-points, 1,734-point k-mesh for the density of states): 18 s on 16 vCPUs (AMD EPYC)."]}}